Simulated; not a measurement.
{"formula": "MgSc2S4", "space_group": "Fd-3m", "property": "point defect", "of": {"defect": "Sc on Mg's site"}, "method": {"name": "HSE06 supercell at one k-point, with the atoms held where r²SCAN left them after a search in PBEsol, and corrected for its size", "program": "VASP 6.6.1, with our DFT code for the band gap and the permittivities, and pydefect 0.10.1 for the correction", "known_error": "This sort of defect wasn't checked systematically, but donors' levels deeper than 0.1 eV were 0.3 eV from measured ones on average, and anion vacancies' 0.5 eV."}, "notes": ["Charges from +1 to −1 were calculated, in a supercell of 56 atoms whose images lie 10.7 Å apart. There, at one mean-value k-point, away from Γ, VASP relaxed seven defect structures with PBEsol, and then, with r²SCAN, the best at each charge that the defect held. A relaxation stops, often at its first step in the second functional, once it is predicted to gain under 4 meV more in the first or 8 meV in the second, and that gain is counted. One that runs out of steps may have up to 50 meV left. The size correction (after Kumagai and Oba) uses a static permittivity of 13.9.", "Only the nearest neighbours are listed, so longer bonds may be left out.", "The remaining notes are on the crystal's structure and ground state.", "The gap in r²SCAN is typically 20 to 30% too narrow, by our tests."], "caution": "Some of these results are doubtful; see the notes after them.", "structure": {"origin_choice": 2, "cell": {"a": 10.663}, "sites": [["Mg", "8a", 0.125, 0.125, 0.125], ["Sc", "16d", 0.5, 0.5, 0.5], ["S", "32e", 0.2577, 0.2577, 0.2577]], "relaxed_in": "r²SCAN", "starting_structure": "a measured one from the Crystallography Open Database"}, "values": {"host_band_gap_eV": 2.63, "stable_charges": [1, 0], "transition_levels": [{"charges": "+1/0", "above_valence_band_eV": 2.59, "below_conduction_band_eV": 0.04, "kind": "shallow donor"}]}, "ground_state": {"method": "r²SCAN", "program": "our DFT code", "energy_above_hull_meV_per_atom": 0, "magnetic_order": "none"}, "notes_on_the_results": {"notes": ["VASP then ran HSE06 on two of the defect's structures and on the perfect cell, with the atoms held. Those are the states that were stable in r²SCAN or might become so, and the hybrid hasn't tested any other charge. The valence-band top is the perfect cell's highest level, moved by r²SCAN's step from its k-point to the true top, and the gap of 2.6 eV is HSE06's by our DFT code.", "As the Fermi level rises through the gap, the defect's charge goes from +1 to 0. (+1/0) is shallow: no deeper state of its electron was found, and a hydrogen-like model with a calculated band mass of 0.6 free-electron masses binds it by roughly 0.043 eV. No negative state was found to be stable in the gap.", "Counting from the valence-band top, the study from r²SCAN's energies, in the same gap, has (+1/0) shallow, about 0.043 eV from the conduction-band bottom by a hydrogen-like model.", "At a charge of +1, it has 4 S at 2.46 Å, where Mg had 4 S at 2.45 Å.", "In HSE06 some of the charge is in a band at a charge of 0, so that state is left out.", "Where Sc has a partly filled d or f shell, its levels are less sure, since its structures and spins are r²SCAN's, and a hybrid too can misplace such a shell. At a charge of −1 the extra electrons spread widely from each of the search's usual starting structures that settled in PBEsol, whose conduction band lies too low. So three distorted starting structures were relaxed again at a k-point where that band lies 0.46 eV higher. None gave a settled structure with those electrons localised in the gap. A DX centre isn't ruled out.", "These further numbers aren't settled. A state at a charge of 0 isn't counted, since some of the charge is in a band. If it is counted, then by HSE06's own states, at +1 and 0, (+1/0) lies 0.14 eV inside the conduction band. The energy of so spread an electron depends on the cell. At its one k-point, the perfect crystal's lowest empty level lies 0.36 eV above the conduction-band bottom, and the electron gains up to 0.11 eV by exchange with itself.", "A shallow level's depth isn't the hybrid's own, since the model takes its mass and permittivity from the study in r²SCAN. HSE06 often makes so wide a gap too narrow, by a few tenths of an eV or, in the widest, by over 2 eV, so levels may lie further from one edge or both than is given, and one just inside the true gap may be missed."]}, "run_times": {"this_property": ["Our DFT code, r²SCAN single point (14 atoms, 3×3×3 k-mesh): 5 s on 4 vCPUs (AMD EPYC).", "Our DFT code, HSE06 single point (14 atoms, 3×3×3 k-mesh): 14 s on 16 vCPUs (AMD EPYC).", "Our DFT code, r²SCAN single point with band energies (14 atoms, 4×4×4 k-mesh, bands at 4 k-points): 10 s on 4 vCPUs (AMD EPYC).", "Our DFT code, r²SCAN DFPT Γ-point phonons, permittivity and Born charges with their ground state (14 atoms, 4×4×4 k-mesh, further k-points of its own for the field's response): 40 s on 16 vCPUs (AMD EPYC).", "pydefect, finite-size charge corrections, 8 runs: 2 to 3 s each on 4 vCPUs, summing to 19 s.", "Its runs, timed or not, include those on the perfect crystal, and the semilocal search for the defect's structures."]}}